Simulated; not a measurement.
{"formula": "MgCoSnO4", "space_group": "Imma", "property": "dielectric response", "method": {"name": "r²SCAN+U (U = 2.3 eV on Co) finite displacements for the vibrations and the Born charges, by forces and Berry phases, and HSE06 perturbation theory for the electronic permittivity, at 0 K, in its magnetic order", "program": "dft", "known_error": "In our tests of this method on magnetic insulators in which HSE06 gave a value, most of them with a U, the electronic permittivity was typically 5% from the measured one (12 crystals, whose mean errors reached 10%), and the static one typically 7% (15, many measured at room temperature, whose mean errors reached 21%)."}, "notes": ["Perturbation theory here doesn't take r²SCAN with spin, so the electronic permittivity is HSE06's, on the same structure.", "The indices and the reflectance, at normal incidence, hold well below the gap and above the vibrations, and the polarisability is by Clausius and Mossotti's relation. A single permittivity is a mean over directions, and the single index and the reflectance follow from the mean electronic permittivity. The principal indices are listed lowest first, and the birefringence is their spread.", "Tensors have x along a and y in the plane of a and b, and a Born tensor is that of the atom at its site's listed position, with a row for each direction of the field. An element's sites are numbered in the structure's order.", "The listed frequencies are harmonic, at Γ and transverse, with each degenerate set given once. Stability away from Γ wasn't calculated.", "The values leave out spin–orbit coupling.", "The remaining notes are on the crystal's structure and ground state.", "In our tests on oxides, the gap in r²SCAN with a U missed measured ones by 0.5 eV on average, and was about as often too wide as too narrow.", "r²SCAN+U can choose the wrong magnetic order, or give one to a crystal that really has none."], "structure": {"cell": {"a": 6.03, "b": 6.221, "c": 8.714}, "sites": [["Mg", "4e", 0, 0.25, 0.6369], ["Co", "4c", 0.25, 0.25, 0.25], ["Sn", "4a", 0, 0, 0], ["O", "8h", 0, 0.0151, 0.2335], ["O", "8i", 0.2327, 0.25, 0.0007]], "relaxed_in": "r²SCAN+U (U = 2.3 eV on Co)", "starting_structure": "a calculated one from the Alexandria database"}, "values": {"static_permittivity": 8.65, "electronic_permittivity": 3.5, "ionic_permittivity": 5.15, "refractive_index": 1.87, "principal_refractive_indices": [1.834, 1.87, 1.907], "birefringence": 0.073, "reflectance_below_the_gap": 0.092, "electronic_polarisability_Å3_per_formula_unit": 8.87, "static_permittivity_tensor": [[8.95, 0, 0], [0, 9.07, 0], [0, 0, 7.93]], "electronic_permittivity_tensor": [[3.36, 0, 0], [0, 3.64, 0], [0, 0, 3.5]], "born_charges_e": [{"site": "Mg", "mean": 2.18, "tensor": [[2.28, 0, 0], [0, 2.09, 0], [0, 0, 2.18]]}, {"site": "Co", "mean": 1.98, "tensor": [[2.28, 0, 0.42], [0, 1.9, 0], [0.55, 0, 1.76]]}, {"site": "Sn", "mean": 3.68, "tensor": [[2.93, 0, 0], [0, 4.45, 0.58], [0, 0.46, 3.66]]}, {"site": "O1", "mean": -1.93, "tensor": [[-1.82, 0, 0], [0, -2.02, -0.08], [0, -0.06, -1.94]]}, {"site": "O2", "mean": -1.99, "tensor": [[-1.93, 0, 0.07], [0, -2.19, 0], [0.07, 0, -1.85]]}], "infrared_active_frequencies_cm-1": [120, 123, 185, 186, 211, 217, 322, 333, 335, 342, 359, 376, 378, 418, 458, 485, 536, 576, 590, 624], "permittivity_that_each_adds": [0.01, 0.03, 0.02, 0.01, 0.01, 0.19, 1.05, 0.23, 0.27, 0.17, 0.06, 0.01, 0.84, 1.51, 0.06, 0.01, 0.38, 0.24, 0.03, 0.04], "other_optical_frequencies_cm-1": [118, 205, 249, 252, 255, 269, 328, 368, 380, 382, 395, 474, 481, 513, 513, 519, 539, 607, 647], "highest_polar_longitudinal_frequency_cm-1": 693}, "ground_state": {"method": "r²SCAN+U", "program": "dft", "energy_above_hull_meV_per_atom": 6, "magnetic_order": "antiferromagnetic"}, "notes_on_the_results": {"notes": ["Of the 5.15 that the ions add to the mean permittivity, 1.51 comes from the vibration at 418 cm⁻¹ (kinetic energy 59% O, 30% Mg and 11% Sn), 1.05 from that at 322 cm⁻¹ (42% O, 36% Co and 19% Mg) and 0.84 from that at 378 cm⁻¹ (55% O, 31% Sn and 14% Mg). The lowest vibration that adds 0.1 or more is at 217 cm⁻¹ (55% Co, 24% Mg and 19% O), and adds 0.19. The polar vibrations' mean frequency, weighted by what each adds and taken over inverse squares, is 367 cm⁻¹. That leaves out those under 217 cm⁻¹, which together add only 0.08.", "The lowest optical vibration's kinetic energy is 69% Sn and 23% Co, and the highest one's 100% O.", "The structure's symmetry forbids piezoelectricity.", "For comparison, the crystal was relaxed again and calculated wholly in PBEsol, with a U of 3.32 eV on Co. Its volume there is 0.1% smaller. Its gap on the k-mesh is then 1.34 eV. That gives a mean electronic permittivity of 4.09 and a static one of 9.63, with the lowest vibration at 113 cm⁻¹. That relaxation, and any run in PBEsol with phonons or Berry phases, count in this record's times, but not in its values."]}, "run_times": {"this_property": ["r²SCAN+U finite-difference Γ-point phonons with their ground state (28 atoms, 75 k-points, spin-polarised): 12 min on 16 vCPUs (AMD EPYC).", "r²SCAN+U single point with Berry-phase polarisation, 16 runs (28 atoms, 100 k-points, spin-polarised): 16 to 67 s each on 16 vCPUs (AMD EPYC), summing to 13 min.", "HSE06 single point (28 atoms, 18 k-points, spin-polarised): 4.4 min on 16 vCPUs (AMD EPYC).", "HSE06 DFPT permittivity and Born charges with their ground state (28 atoms, 18 k-points, further k-points of its own for the field's response, spin-polarised): 3.7 min on 32 vCPUs (AMD EPYC).", "PBEsol+U single point, 2 runs (28 atoms, 36 k-points, spin-polarised): 20 to 22 s each on 4 vCPUs (AMD EPYC).", "PBEsol+U single point (28 atoms, 120 k-points, spin-polarised): 14 s on 16 vCPUs (AMD EPYC).", "PBEsol+U search for the lowest filling of the orbitals (28 atoms, 8 k-points, spin-polarised, light settings): 1.9 min on 4 vCPUs (AMD EPYC).", "PBEsol+U relaxation (28 atoms, 36 k-points, spin-polarised, 5 steps): 20 s on 16 vCPUs (AMD EPYC).", "PBEsol+U single point with band energies, 2 runs (28 atoms, 120 k-points, spin-polarised): 13 s (bands at 4 k-points) and 33 s (bands at 72 k-points) on 16 vCPUs (AMD EPYC).", "PBEsol+U DFPT Γ-point phonons, permittivity and Born charges with their ground state (28 atoms, 72 k-points, 288-point k-mesh for the field's response in a reduced basis, spin-polarised): 61 min on 16 vCPUs (AMD EPYC).", "Together these used 27 vCPU-hours."]}}